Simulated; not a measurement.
{"material": "amorphous SiO₂/largely crystalline HfO₂ with an oxide layer of 50% Lu and 50% Pm", "family": "dipole layers between amorphous silica and largely crystalline hafnia", "design": {"dopant": "Lu", "codopant": "Pm", "share": 50}, "added_cations_1e14_per_cm2": {"Lu": 3.63, "Pm": 3.63}, "method": "Learned potentials made this structure. NEP89 quenched the two films, and PET-MAD relaxed them, and then, with every mass set to 25 u, melted the middle of the stack at 5000 K, held it at 3200 K for 4.5 ps, cooled it to 1400 K in 9 ps and then to 100 K, and relaxed it. r²SCAN in our DFT code at 500 eV (PAW, Γ point, dipole correction) then relaxed it for up to 12 steps, towards 0.12 eV/Å. Atoms tagged 0 stayed where the potentials put them, and those tagged 2 moved as one body. The undoped stacks' and crystalline oxides' values were calculated beforehand in our DFT code, with the same PAW files. A threshold shift is the vacuum step of a blank, which is the same stack with a layer of HfO₂, less this stack's. The learned potential is poor for open 4f shells, so it melted La in place of Pm, and only the DFT relaxation tells the two apart. There Pm is trivalent, with its 4f electrons held in the core, so their levels are left out of the gap.", "check_against_measurements": "This method missed its check: for six elements, differences between mean shifts were 0.32 V off, where 0.25 was allowed and predicting no change gives 0.44. That supports a large change's direction, and not its size. The other quantities are unchecked. No measured shift was compared for Lu. No measured shift was compared for Pm.", "limits": "There is no silicon channel, gate metal or fixed charge, and the layer was put at the interface by hand. The potentials have no explicit long-range electrostatics. PET-MAD's energies favour large dipoles more than r²SCAN's do, so it probably exaggerates differences between layers. The slab's free faces can set its gap. The melt's height is fixed by an assumed volume for each oxide, which the added thickness mostly repeats.", "note": "This is one small glass. Its step scatters from glass to glass by 0.6 to 1.2 V, depending on the layer, so only the mean of many is a prediction. A state's shares are as our DFT code divides it among the atoms, and another division would give other shares.", "caution": "Some of these results are doubtful; see the notes after them.", "zero_of_the_shifts": "The blank only adds HfO₂ to HfO₂, which should shift nothing, yet its vacuum step lies 0.26 ± 0.05 V from that of the stack with no layer, for an unknown cause. So the zero of these shifts is unsure by about that much, and those from the blank were mostly more negative than the measured ones.", "threshold_shift_of_all_cells_V": {"mean": -0.48, "standard_error": 0.073, "cells": 127, "mean_from_the_stack_with_no_layer": -0.215}, "r2SCAN": {"vacuum_step_hafnia_less_silica_eV": -1.02, "slab_gap_eV": 4.495, "highest_filled_state_shares": {"O": 0.95, "Si": 0.0, "Hf": 0.05, "Pm": 0.0, "Lu": 0.0}, "lowest_empty_state_shares": {"O": 0.61, "Si": 0.26, "Hf": 0.05, "Pm": 0.04, "Lu": 0.04}, "threshold_shift_V": -0.481, "largest_force_left_eV_per_angstrom": 0.093, "dopants": {"Lu": {"effective_coordination_number": 5.35, "oxygen_bond_angstrom": 2.213, "share_of_its_oxygens_on_Si": 0.5, "share_of_its_oxygens_on_Hf": 0.61}, "Pm": {"effective_coordination_number": 5.47, "oxygen_bond_angstrom": 2.388, "share_of_its_oxygens_on_Si": 0.5, "share_of_its_oxygens_on_Hf": 0.55}}, "Si_O_Si_bridges": 39, "oxygens_on_one_Si": 17, "O_O_bonds": 0}, "structure_from_the_learned_potentials": {"cell_angstrom": [10.5, 10.5, 29.0], "elements": "O Si O O O O Si O O O Si O O O Si O O Si O Si O Si O O O Si O Si Si O Si Si O O O O Si O O O O O Si O O O O O Si Si Si Si O O O O O O O O Si O O Si Si Si O O Si O Si O O Hf O Hf Hf Hf Hf O Hf O Hf Hf O O Hf O Hf O Hf O Hf O O Hf O O O Hf O Hf O O O O O O O O O O Hf O O O O O O O O O O O Hf Hf Hf O Hf O O Hf O O O O Hf O Hf O Hf O O O Pm O Lu O Lu Pm O Pm Lu O O O O O O Lu O Pm O O", "tags": "01010000100110100100010101110100001000111101111011010101101111101001001111221122122112121211222211111221222112212122211112221221111212111222212111111111111111111111", "positions_angstrom": [[2.121, 7.28, 5.106], [6.927, 9.16, 9.64], [10.264, 1.556, 7.841], [0.54, 0.581, 13.804], [2.691, 8.242, 7.596], [8.355, 8.876, 6.661], [4.831, 10.38, 5.99], [0.05, 10.174, 5.881], [5.75, 4.77, 10.878], [6.27, 8.581, 8.229], [0.687, 0.964, 6.618], [5.16, 0.299, 13.123], [1.405, 2.579, 9.779], [10.127, 7.461, 5.478], [2.64, 7.417, 10.97], [0.096, 8.623, 7.893], [5.405, 4.219, 6.256], [4.559, 5.195, 9.899], [1.073, 3.748, 7.446], [0.381, 2.865, 8.601], [3.674, 9.359, 5.412], [9.361, 4.341, 10.656], [3.021, 3.514, 5.583], [7.913, 0.059, 9.587], [0.8, 4.905, 5.123], [6.086, 4.702, 14.966], [6.248, 4.187, 13.382], [10.317, 0.82, 15.276], [0.868, 6.426, 5.69], [3.563, 3.906, 10.13], [1.425, 3.586, 5.871], [3.498, 0.993, 8.213], [4.831, 1.484, 5.516], [4.603, 10.494, 7.583], [9.82, 1.485, 11.203], [6.742, 6.724, 6.499], [9.913, 8.779, 6.431], [4.023, 2.496, 7.815], [3.486, 1.119, 9.821], [0.044, 4.367, 11.755], [5.887, 9.499, 10.842], [9.028, 5.847, 10.186], [6.857, 8.356, 6.743], [5.338, 7.434, 17.38], [3.918, 8.468, 15.299], [9.599, 3.568, 9.276], [3.911, 6.608, 10.312], [1.055, 6.288, 7.309], [4.705, 7.179, 15.919], [6.861, 4.748, 11.99], [1.317, 7.613, 8.199], [8.553, 6.981, 11.23], [0.813, 2.128, 5.468], [9.686, 7.353, 12.293], [2.126, 0.716, 7.36], [0.863, 0.074, 16.297], [2.562, 2.103, 12.057], [6.137, 9.443, 5.747], [7.072, 8.9, 13.251], [1.492, 7.412, 9.778], [6.332, 9.99, 12.366], [8.033, 3.753, 11.442], [5.875, 6.338, 15.024], [5.452, 5.758, 6.87], [8.461, 0.834, 10.892], [3.242, 7.932, 6.078], [4.287, 6.706, 6.263], [7.422, 0.744, 12.089], [4.372, 2.923, 6.272], [5.309, 5.519, 8.476], [2.842, 2.486, 10.503], [7.394, 6.274, 12.196], [2.442, 9.539, 18.101], [7.944, 5.738, 18.462], [2.546, 3.308, 21.872], [4.296, 4.722, 22.358], [9.369, 4.374, 15.857], [9.46, 2.883, 19.671], [4.295, 9.969, 22.372], [6.05, 5.834, 22.078], [6.009, 8.731, 19.703], [9.544, 3.304, 21.876], [0.795, 4.719, 22.358], [2.741, 8.522, 19.815], [2.604, 4.303, 18.148], [2.545, 0.582, 22.076], [9.318, 8.539, 19.774], [4.294, 8.595, 23.844], [0.766, 0.428, 18.404], [7.792, 3.346, 23.831], [7.909, 0.61, 17.499], [7.562, 2.018, 19.197], [9.546, 2.053, 23.46], [2.545, 8.556, 21.888], [4.292, 3.35, 23.829], [0.797, 9.967, 22.372], [1.549, 4.262, 14.012], [6.358, 1.316, 16.382], [0.739, 1.809, 19.993], [0.794, 5.422, 18.483], [7.771, 9.741, 20.344], [7.798, 4.72, 22.362], [0.795, 6.154, 23.889], [7.914, 4.432, 20.229], [4.296, 0.911, 23.889], [6.043, 3.309, 21.874], [6.043, 8.557, 21.889], [0.802, 4.348, 20.165], [8.492, 6.216, 16.601], [0.796, 0.909, 23.89], [0.798, 3.348, 23.829], [9.456, 4.263, 18.131], [2.546, 7.3, 23.468], [4.245, 4.437, 20.255], [7.801, 6.153, 23.892], [9.545, 0.576, 22.081], [6.048, 0.582, 22.078], [2.124, 6.949, 18.612], [9.317, 5.329, 14.168], [4.266, 9.857, 20.204], [0.765, 9.473, 20.135], [9.547, 5.832, 22.074], [9.544, 8.553, 21.887], [4.296, 6.155, 23.888], [6.04, 3.294, 19.758], [7.794, 9.967, 22.374], [6.046, 2.057, 23.459], [9.453, 9.63, 18.14], [2.618, 2.925, 19.662], [7.498, 7.36, 19.501], [0.492, 7.495, 14.563], [2.546, 2.058, 23.458], [4.425, 7.368, 19.899], [2.544, 5.834, 22.073], [2.285, 1.739, 18.008], [6.375, 9.928, 18.152], [0.611, 5.925, 13.229], [7.796, 0.908, 23.894], [9.547, 7.3, 23.468], [0.796, 8.595, 23.844], [6.048, 7.303, 23.469], [0.744, 5.21, 16.464], [7.791, 8.594, 23.845], [6.144, 4.745, 18.327], [8.478, 7.614, 14.517], [3.472, 6.097, 16.213], [4.227, 5.82, 18.498], [3.675, 1.346, 15.221], [5.528, 1.908, 14.599], [2.885, 10.264, 13.346], [10.193, 2.508, 15.211], [4.272, 0.537, 17.436], [2.627, 4.069, 15.846], [8.834, 0.221, 15.622], [2.93, 8.872, 11.58], [9.682, 1.67, 17.964], [2.129, 6.478, 12.167], [4.759, 3.872, 15.375], [4.511, 2.089, 19.29], [0.613, 2.574, 12.888], [9.891, 6.748, 19.037], [1.699, 8.016, 16.332], [7.989, 8.124, 10.261], [7.353, 3.989, 15.657]]}, "structure_after_r2SCAN": {"cell_angstrom": [10.5, 10.5, 29.0], "elements": "O Si O O O O Si O O O Si O O O Si O O Si O Si O Si O O O Si O Si Si O Si Si O O O O Si O O O O O Si O O O O O Si Si Si Si O O O O O O O O Si O O Si Si Si O O Si O Si O O Hf O Hf Hf Hf Hf O Hf O Hf Hf O O Hf O Hf O Hf O Hf O O Hf O O O Hf O Hf O O O O O O O O O O Hf O O O O O O O O O O O Hf Hf Hf O Hf O O Hf O O O O Hf O Hf O Hf O O O Pm O Lu O Lu Pm O Pm Lu O O O O O O Lu O Pm O O", "tags": "01010000100110100100010101110100001000111101111011010101101111101001001111221122122112121211222211111221222112212122211112221221111212111222212111111111111111111111", "positions_angstrom": [[2.121, 7.28, 5.106], [6.852, 9.189, 9.626], [10.264, 1.556, 7.841], [0.426, 0.431, 13.479], [2.691, 8.242, 7.596], [8.355, 8.876, 6.661], [4.831, 10.38, 5.99], [0.05, 10.174, 5.881], [5.673, 4.643, 10.795], [6.27, 8.581, 8.229], [0.687, 0.964, 6.618], [5.025, 0.214, 13.046], [1.338, 2.542, 9.824], [10.127, 7.461, 5.478], [2.606, 7.398, 10.982], [0.096, 8.623, 7.893], [5.405, 4.219, 6.256], [4.497, 5.174, 9.865], [1.073, 3.748, 7.446], [0.381, 2.865, 8.601], [3.674, 9.359, 5.412], [9.278, 4.385, 10.492], [3.021, 3.514, 5.583], [7.712, 0.138, 9.515], [0.8, 4.905, 5.123], [5.969, 4.626, 14.819], [6.195, 4.145, 13.246], [10.143, 0.576, 14.936], [0.868, 6.426, 5.69], [3.458, 3.909, 10.084], [1.425, 3.586, 5.871], [3.498, 0.993, 8.213], [4.831, 1.484, 5.516], [4.603, 10.494, 7.583], [9.648, 1.525, 11.062], [6.742, 6.724, 6.499], [9.913, 8.779, 6.431], [4.023, 2.496, 7.815], [3.475, 1.119, 9.812], [-0.004, 4.393, 11.542], [5.788, 9.422, 10.817], [8.886, 5.877, 10.014], [6.857, 8.356, 6.743], [5.103, 7.254, 17.237], [3.763, 8.388, 15.154], [9.561, 3.608, 9.133], [3.874, 6.58, 10.323], [1.055, 6.288, 7.309], [4.536, 7.061, 15.73], [6.81, 4.726, 11.873], [1.317, 7.613, 8.199], [8.468, 6.986, 11.109], [0.813, 2.128, 5.468], [9.605, 7.265, 12.184], [2.126, 0.716, 7.36], [0.692, -0.208, 15.931], [2.528, 2.028, 12.028], [6.137, 9.443, 5.747], [6.91, 8.767, 13.244], [1.474, 7.391, 9.773], [6.222, 9.87, 12.356], [7.992, 3.764, 11.31], [5.762, 6.261, 14.88], [5.452, 5.758, 6.87], [8.301, 0.828, 10.84], [3.242, 7.932, 6.078], [4.287, 6.706, 6.263], [7.349, 0.612, 12.089], [4.372, 2.923, 6.272], [5.309, 5.519, 8.476], [2.809, 2.469, 10.49], [7.276, 6.279, 12.037], [2.263, 9.267, 17.749], [7.737, 5.412, 18.123], [2.304, 2.921, 21.502], [4.055, 4.336, 21.988], [9.23, 4.139, 15.544], [9.256, 2.55, 19.312], [4.054, 9.583, 22.002], [5.809, 5.448, 21.708], [5.748, 8.365, 19.272], [9.303, 2.918, 21.506], [0.554, 4.333, 21.988], [2.508, 8.211, 19.465], [2.387, 4.007, 17.805], [2.304, 0.196, 21.706], [9.071, 8.206, 19.41], [4.053, 8.209, 23.473], [0.554, 0.101, 18.053], [7.55, 2.96, 23.461], [7.697, 0.303, 17.184], [7.354, 1.688, 18.854], [9.305, 1.667, 23.09], [2.304, 8.169, 21.518], [4.051, 2.964, 23.459], [0.555, 9.581, 22.002], [1.39, 4.106, 13.788], [6.136, 1.112, 16.156], [0.518, 1.457, 19.652], [0.566, 5.125, 18.147], [7.511, 9.385, 19.962], [7.556, 4.333, 21.992], [0.554, 5.768, 23.519], [7.693, 4.077, 19.865], [4.055, 0.524, 23.518], [5.802, 2.923, 21.504], [5.802, 8.171, 21.518], [0.584, 3.989, 19.799], [8.324, 6.021, 16.314], [0.555, 0.523, 23.52], [0.557, 2.962, 23.459], [9.259, 3.948, 17.768], [2.305, 6.914, 23.097], [4.008, 4.069, 19.897], [7.56, 5.767, 23.522], [9.304, 0.19, 21.71], [5.806, 0.196, 21.708], [1.865, 6.675, 18.249], [9.13, 5.133, 13.881], [4.042, 9.524, 19.82], [0.531, 9.137, 19.77], [9.306, 5.446, 21.704], [9.303, 8.167, 21.517], [4.054, 5.769, 23.517], [5.829, 2.964, 19.388], [7.553, 9.581, 22.004], [5.805, 1.671, 23.089], [9.23, 9.298, 17.774], [2.388, 2.596, 19.306], [7.268, 7.025, 19.14], [0.216, 7.313, 14.485], [2.305, 1.672, 23.088], [4.138, 7.011, 19.639], [2.303, 5.448, 21.703], [2.07, 1.425, 17.677], [6.121, 9.647, 17.778], [0.491, 5.824, 13.091], [7.555, 0.522, 23.523], [9.306, 6.914, 23.097], [0.555, 8.209, 23.473], [5.806, 6.916, 23.099], [0.562, 4.947, 16.148], [7.55, 8.208, 23.475], [5.907, 4.466, 18.003], [8.375, 7.4, 14.346], [3.298, 5.968, 15.933], [3.991, 5.51, 18.2], [3.432, 1.425, 15.061], [5.386, 1.864, 14.439], [2.745, 10.311, 13.219], [10.015, 2.276, 14.897], [4.058, 0.278, 17.138], [2.5, 3.71, 15.559], [8.658, -0.012, 15.278], [2.888, 8.861, 11.56], [9.479, 1.354, 17.62], [2.079, 6.478, 12.188], [4.619, 3.822, 15.163], [4.31, 1.765, 18.883], [0.462, 2.486, 12.654], [9.653, 6.384, 18.781], [1.64, 7.749, 16.077], [7.996, 8.239, 10.244], [7.181, 3.814, 15.511]]}, "notes_on_the_results": {"known_limit": "Where our DFT code holds a lanthanide's 4f shell in the core, it uses pslibrary's PAW files with an added f projector. That projector was set by agreement with VASP, so a repeat in VASP isn't wholly independent. "}, "run_times": ["melt and quench of 2 cells with the learned potential PET-MAD, 64 runs (164 atoms): 2,799 to 5,466 s each on 4 vCPUs (AMD EPYC, Intel Xeon).", "r²SCAN relaxation in our DFT code, 128 runs (164 atoms): 192 to 1,588 s each on 16 vCPUs (AMD EPYC, Intel Xeon).", "HSE06 single point in our DFT code, 4 runs (164 atoms): 889 to 1,066 s each on 16 vCPUs (Intel Xeon)."]}